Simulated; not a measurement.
{"formula": "IrCuGaAl", "space_group": "Cmme", "property": "electric field gradients and quadrupole couplings", "method": {"name": "r²SCAN", "program": "dft", "known_error": "These runs use's own PAW data, which differ from the ground state's."}, "notes": ["The gradients are for atoms at rest. Vzz is the tensor's principal value of largest size. A coupling is the size of eQVzz/h, for the isotope's tabulated quadrupole moment Q (Stone, IAEA, INDC(NDS)-0833, 2021).", "Spin–orbit coupling is left out, which can move the gradients at and beside Ir. In our tests it moved some heavy elements' by next to nothing, and Bi's in Bi₂Se₃ by over half."], "caution": "Some of these results are doubtful; see the notes after them.", "structure": {"cell": {"a": 5.038, "b": 8.126, "c": 5.234}, "sites": [["Ir", "4g", 0, 0.25, 0.3148], ["Cu", "4a", 0.25, 0, 0], ["Ga", "4b", 0.25, 0, 0.5], ["Al", "4g", 0, 0.25, 0.8307]], "relaxed_in": "r²SCAN", "starting_structure": "a calculated one, made by putting other elements into a structure from the Materials Project or the Crystallography Open Database and relaxing it with the learned potential PET-OMat"}, "values": {"sites": {"Ir": {"Vzz_1e21_V_per_m2": -2.48, "asymmetry": 0.16, "Vzz_axis": "along b", "isotope": "191Ir", "quadrupole_coupling_size_MHz": 48.9, "highest_NQR_line_MHz": 24.6}, "Cu": {"Vzz_1e21_V_per_m2": 2.24, "asymmetry": 0.97, "isotope": "63Cu", "quadrupole_coupling_size_MHz": 11.9, "highest_NQR_line_MHz": 6.81}, "Ga": {"Vzz_1e21_V_per_m2": -7.55, "asymmetry": 0.35, "isotope": "69Ga", "quadrupole_coupling_size_MHz": 31.2, "highest_NQR_line_MHz": 15.9}, "Al": {"Vzz_1e21_V_per_m2": 2.44, "asymmetry": 0.17, "isotope": "27Al", "quadrupole_coupling_size_MHz": 8.65, "highest_NQR_line_MHz": 2.58}}}, "ground_state": {"method": "r²SCAN", "program": "dft", "energy_above_hull_meV_per_atom": 17, "magnetic_order": "none"}, "notes_on_the_results": {"notes": ["By Löwdin's projections in the DFT code, Ir's d orbitals hold 8.22 electrons, and dxy + dx²−y² − (dxz + dyz)/2 − dz² is +0.11, with z along the axis of Vzz. These counts move charge from anions to cations, so they compare only between sites with like neighbours, and to about 0.03 electron. A positive imbalance makes Vzz more positive, but uneven p orbitals, which aren't counted, often outweigh it.", "The gradient at Ir is less sure than the known error says.", "At Cu, Ga and Al, a coarser mesh of k-points may change the gradient by up to a quarter, or by 0.04 × 10²¹ V/m² where it is small.", "Where the asymmetry is near 1, Vzz's sign and axis say little."]}, "run_times": {"this_property": ["r²SCAN single point with electric field gradients (8 atoms, 3,600 k-points): 2.1 min on 4 vCPUs (Intel Xeon).", "r²SCAN single point with electric field gradients on a coarser k-mesh as a check (8 atoms, 1,800 k-points): 75 s on 4 vCPUs (Intel Xeon).", "r²SCAN single point (8 atoms, 864 k-points): 31 s on 4 vCPUs (AMD EPYC).", "Together these used 15 vCPU-minutes."]}}